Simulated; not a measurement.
{"formula": "Au2PdAl", "space_group": "Fmmm", "property": "optical response and colour of a metal", "method": {"name": "r²SCAN", "program": "dft", "known_error": "In our tests on 21 metals, its reflectance near 633 nm missed the measured one by 4 percentage points in the median, but by 19 to 28 in copper, TiN and AuAl₂, and in an earlier test by 38 in VN."}, "notes": ["The spectrum is that of independent particles, without local fields or spin–orbit coupling. The free electrons' damping isn't calculated, but taken as 0.1 eV. The transitions between bands are smeared by 0.1 eV, and their lifetimes, which would smooth peaks and dips, are left out.", "A reflectance is a flat surface's at normal incidence, and the colour is that of its mirror reflection in daylight. They and ε are means over polarisations. The film is free-standing and has that mean ε, and the sunlight is AM1.5G. The sphere is far smaller than the wavelength, and a value for a range is a mean over photon energy.", "r²SCAN puts the filled d bands of Au too high, so any transitions from them begin too low, in a true metal by some tenths of an eV.", "The lowest plasmon is taken as the first energy at which ε₁ rises through zero with an ε₂ under 2, or under 5 if that zero is sharp."], "values": {"unscreened_plasma_energy_of_free_electrons_eV": 5.62, "least_unscreened_plasma_energy_over_polarisations_eV": 4.99, "polarisation_of_plasmon_and_onset": "along c", "lowest_plasmon_eV": null, "interband_onset_eV": null, "reflectance_percent": {"450 nm": 53, "550 nm": 56, "633 nm": 64, "650 nm": 65}, "permittivity_at_633_nm": {"ε1": -9.3, "ε2": 16}, "interband_ε2": {"0.5 eV": 56, "0.75 eV": 38, "1 eV": 33, "1.25 eV": 23, "1.5 eV": 28, "2 eV": 15, "3 eV": 10, "5 eV": 6.3}, "plasmonic_quality_−ε1/ε2_at_633_nm": 0.6, "colour_CIELAB": {"L*": 80, "a*": 4, "b*": 4, "C*": 5}, "sunlight_absorbed_by_an_opaque_piece_percent": 34, "daylight_through_a_10_nm_film_percent": 29, "width_of_hyperbolic_range_eV": 0.0, "absorption_of_a_small_sphere_in_water_um2_per_um3": {"400 to 700 nm": 20, "700 to 1350 nm": 4.3}, "mean_interband_ε2_from_800_to_2500_nm": 33}, "structure": {"cell": {"a": 7.741, "b": 7.933, "c": 8.354}, "sites": [["Au", "8f", 0.25, 0.25, 0.25], ["Au", "8g", 0.1882, 0, 0], ["Pd", "8h", 0, 0.3122, 0], ["Al", "8i", 0, 0, 0.2596]], "relaxed_in": "r²SCAN", "starting_structure": "a calculated one from the Alexandria database"}, "ground_state": {"method": "r²SCAN", "program": "dft", "energy_above_hull_meV_per_atom": 36, "magnetic_order": "none"}, "notes_on_the_results": {"notes": ["The free electrons' plasma energy is 5.62 eV (5.0 along a, 5.2 along b and 6.5 along c). The plasmon is given for light polarised along c, where the crystal conducts best. That polarisation's ε₁ first rises through zero at 7.87 eV, but with an ε₂ of 3.3 that is too damped to count as a plasmon. With such a loss a zero counts only if its width is under a fifth of its energy, and this one's width is 4.84 eV. That polarisation has no plasmon up to 24 eV.", "For light polarised along c, the ε₂ of the transitions between bands is already over 1 at 0.3 eV, the lowest energy that is looked at, so no onset is given.", "At 633 nm, depending on the polarisation, it reflects 63% along a, 66% along b and 63% along c, a contrast of 3 points.", "The absorption of a small sphere of it in water has no strong, clear peak between 0.5 and 5 eV, but rises to 73 μm² per μm³ by 5 eV. The sphere's plasmon needs ε₁ near −3.5 and a small ε₂.", "From 7.88 eV to 8 eV, the highest that is looked at, ε₁ is negative for one polarisation and positive for another, and that is the widest of several such stretches. But to count as hyperbolic it has to be larger in size than ε₂ in both, and no such range is 0.05 eV wide. Within that stretch it comes nearest at 7.99 eV, where ε is −0.32 + 3.5i along a, −0.12 + 3.5i along b and 0.10 + 3.4i along c."]}, "run_times": {"this_property": ["r²SCAN single point with independent-particle optics (8 atoms, 8×8×8 k-mesh, 109 bands, k·p interpolation between the k-points): 88 s on 4 vCPUs (AMD EPYC)."]}}